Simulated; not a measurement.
{"formula": "Ba2IrGaN", "space_group": "P4/mmm", "property": "plasma frequency and Fermi velocity", "method": {"name": "r²SCAN+rVV10", "program": "The DFT code and BoltzTraP2 26.3.1", "known_error": "In our tests on 28 metals, its plasma frequencies missed the measured ones by 13% in the median and were mostly too high, most of all in the magnets Fe and FeSn, at 1.7 and 2.6 times the measured."}, "notes": ["BoltzTraP2 interpolated the bands from 2418 irreducible k-points. The sums over the Fermi surface are at 300 K, without spin–orbit coupling, averaged over magnetic domains. The plasma frequency is Drude's, unscreened. All electrons are taken to have one mean free path λ, which isn't calculated. Correlations that make electrons heavier are left out.", "These are the figures of the magnetic order that is given, and can change much with that order."], "caution": "The crystal's structure or ground state is in some doubt; see the notes after the results.", "values": {"plasma_frequency_eV": 3.36, "rms_fermi_velocity_1e5_m_per_s": 4.94, "resistivity_times_mean_free_path_1e-16_ohm_m2": 23.0, "lowest_plasma_frequency_eV": 2.99, "highest_plasma_frequency_eV": 4.0, "resistivity_times_mean_free_path_along_best_axis_1e-16_ohm_m2": 16.7, "resistivity_times_mean_free_path_along_worst_axis_1e-16_ohm_m2": 28.3}, "structure": {"cell": {"a": 5.833, "c": 3.742}, "sites": [["Ba", "2e", 0, 0.5, 0.5], ["Ir", "1a", 0, 0, 0], ["Ga", "1c", 0.5, 0.5, 0], ["N", "1b", 0, 0, 0.5]], "relaxed_in": "r²SCAN+rVV10", "starting_structure": "a calculated one from the Alexandria database"}, "ground_state": {"method": "r²SCAN+rVV10", "program": "dft", "energy_above_hull_meV_per_atom": 122, "magnetic_order": "antiferromagnetic"}, "notes_on_the_results": {"notes": ["The plasma frequency is 2.99 eV in the ab plane and 4.00 along c, with a root mean square of 3.36. On their own k-mesh, these sums have 0.45 states per eV and atom at the Fermi level.", "The resistivity times λ is 28.3 × 10⁻¹⁶ Ω m² in the ab plane and 16.7 along c, with a harmonic mean of 23.0.", "The remaining notes are on the crystal's structure and ground state.", "Only some starts reach its moments, and DFT often gives such a metal moments that the real one lacks, so this one's may not be real."]}, "run_times": {"this_property": ["r²SCAN+rVV10 single point with band energies, 12 runs (10 atoms, 324 k-points, spin-polarised): from 34 s (bands at 64 k-points) to 2.4 min (bands at 806 k-points) on 16 vCPUs (Intel Xeon), summing to 14 min.", "BoltzTraP2, band interpolation and Boltzmann transport, 5 runs (10 atoms): from 6 s (14 bands, 64 irreducible k-points) to 48 s (16 bands, 2,418 irreducible k-points) on 4 vCPUs (AMD EPYC), summing to 84 s.", "Together these used 3.8 vCPU-hours."]}}